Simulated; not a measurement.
{"formula": "Ba0.492Ca0.508O", "space_group": "Fm-3m", "property": "random alloy", "of": {"alloy": "Ba1-xCaxO", "x": 0.508}, "method": {"name": "r²SCAN on a special quasirandom cell of 130 atoms, at 0 K and without the entropy of mixing; the gap is HSE06's without spin–orbit coupling, self-consistent on one k-point, plus what a dense mesh adds in the end members, and with degenerate band edges averaged", "program": "The DFT code, and icet 4.0 for the arrangement", "known_error": "In our tests on 150 semiconductors to which it gave 1 to 4 eV, HSE06 missed the measured gap by 0.3 eV on average, and was up to about 1 eV too narrow in ionic ones."}, "notes": ["The gap with spin–orbit coupling is HSE06's, less the 0.03 eV that the coupling takes from the end members' gaps in r²SCAN, in proportion.", "That figure is of the gap at X, which is 3.32 eV in BaO and 5.73 in CaO.", "The distances are means over each shared site's 6 nearest atoms.", "The formation energy is relative to bcc Ba, fcc Ca and O₂ molecules.", "Our list of phases has no other structure of this formula, so none was compared."], "caution": "Some of these results are doubtful; see the notes after them.", "structure": {"cell": {"a": 5.196}, "sites": [[{"Ba": 0.492, "Ca": 0.508}, "4a", 0, 0, 0], ["O", "4b", 0.5, 0.5, 0.5]], "relaxed_in": "r²SCAN", "starting_structure": "one between the relaxed BaO and CaO, both begun in the structure of BaO, which is a measured one from the Crystallography Open Database"}, "values": {"band_gap_eV": 3.9, "band_gap_with_spin_orbit_eV": 3.87, "gap_type": null, "bowing_at_this_x_eV": null, "end_members_gaps_in_this_structure_eV": {"BaO": 3.32, "CaO": 5.31}, "mixing_energy_meV_per_atom": 105.5, "interaction_parameter_eV_per_shared_site": 0.844, "formation_energy_eV_per_atom": -2.887, "density_g_per_cm3": 4.92, "volume_Å3_per_atom": 17.54, "volume_above_vegards_law_percent": 1.9, "mean_nearest_neighbour_distances_Å": {"Ba–O": 2.7, "Ca–O": 2.51}}, "ground_state": {"method": "r²SCAN", "program": "dft", "energy_above_hull_meV_per_atom": 105}, "notes_on_the_results": {"notes": ["The valence top has only 17% of its weight at X, unlike an end member's, so the gap counts as neither direct nor indirect. It may be narrower in a larger cell.", "The bowing has no value, since a band edge is unlike the end members'. Taken as they stand, the gaps would give 2.58 eV.", "The structure is the supercell's average, in BaO's symmetry, and the atoms lie up to 0.43 Å from its sites. A learned potential took the relaxation's first steps, and DFT finished it."]}, "run_times": {"this_property": ["The learned potential PET-MAD, first guess at the structure, which DFT may not use, 2 runs (2 atoms): 9 to 11 s each on 4 vCPUs (AMD EPYC).", "r²SCAN single point, 6 runs (2 atoms): from 4 s (6×6×6 k-mesh, spin-polarised) to 7 s (520 k-points) on 4 vCPUs, summing to 30 s.", "r²SCAN relaxation, 2 runs (2 atoms, 4 steps): 5 s (6×6×6 k-mesh) and 5 s (7×7×7 k-mesh) on 4 vCPUs.", "r²SCAN relaxation (130 atoms, 2×2×2 k-mesh, 6 steps): 4.0 min on 16 vCPUs (AMD EPYC).", "r²SCAN single point with band energies, 7 runs (2 atoms): from 4 s (6×6×6 k-mesh, bands at 17 k-points) to 5 s (7×7×7 k-mesh, bands at 73 k-points) on 4 vCPUs, summing to 30 s.", "r²SCAN single point with band energies (130 atoms, 1 k-point, bands at 4 k-points): 41 s on 16 vCPUs (AMD EPYC).", "The learned potential PET-MAD, relaxations of the shaken end members, with the choice of their supercell (130 atoms): 63 s on 4 vCPUs (AMD EPYC).", "HSE06 single point with band energies, 4 runs (2 atoms, bands at 2 k-points): from 6 s (6×6×6 k-mesh) to 8 s (65 k-points) on 16 vCPUs (AMD EPYC), summing to 26 s.", "icet and the learned potential PET-MAD, search for a special quasirandom structure, and its relaxation to start DFT from (130 atoms): 2.3 min on 4 vCPUs (AMD EPYC).", "r²SCAN+SOC single point with band energies, 2 runs (2 atoms, 65 k-points, bands at 2 k-points): 6 s each on 4 vCPUs (AMD EPYC).", "HSE06 single point with unfolded bands (130 atoms, 1 k-point, bands at 2 k-points): 24 min on 32 vCPUs (AMD EPYC).", "Together these used 14 vCPU-hours.", "Its runs, timed or not, include those on its pure end members."]}}